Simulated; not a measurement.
{"formula": "LaIr3", "space_group": "R-3m", "property": "optical response and colour of a metal", "method": {"name": "r²SCAN", "program": "dft", "known_error": "In our tests on 21 metals, its reflectance near 633 nm missed the measured one by 4 percentage points in the median, but by 19 to 28 in copper, TiN and AuAl₂, and in an earlier test by 38 in VN."}, "notes": ["The spectrum is that of independent particles, without local fields or spin–orbit coupling. The free electrons' damping isn't calculated, but taken as 0.1 eV. The transitions between bands are smeared by 0.1 eV, and their lifetimes, which would smooth peaks and dips, are left out.", "A reflectance is a flat surface's at normal incidence, and the colour is that of its mirror reflection in daylight. They and ε are means over polarisations. The film is free-standing and has that mean ε, and the sunlight is AM1.5G. The sphere is far smaller than the wavelength, and a value for a range is a mean over photon energy.", "r²SCAN misplaces the f levels of La, so the transitions from or to them are unreliable.", "The lowest plasmon is taken as the first energy at which ε₁ rises through zero with an ε₂ under 2, or under 5 if that zero is sharp."], "values": {"unscreened_plasma_energy_of_free_electrons_eV": 2.89, "least_unscreened_plasma_energy_over_polarisations_eV": 2.83, "polarisation_of_plasmon_and_onset": "none, as they are those of the mean ε", "lowest_plasmon_eV": null, "interband_onset_eV": null, "reflectance_percent": {"450 nm": 59, "550 nm": 62, "633 nm": 65, "650 nm": 65}, "permittivity_at_633_nm": {"ε1": -7.0, "ε2": 33}, "interband_ε2": {"0.5 eV": 98, "0.75 eV": 60, "1 eV": 49, "1.25 eV": 43, "1.5 eV": 46, "2 eV": 31, "3 eV": 18, "5 eV": 9.7}, "plasmonic_quality_−ε1/ε2_at_633_nm": 0.21, "colour_CIELAB": {"L*": 83, "a*": 1, "b*": 3, "C*": 3}, "sunlight_absorbed_by_an_opaque_piece_percent": 36, "daylight_through_a_10_nm_film_percent": 15, "width_of_hyperbolic_range_eV": 0.0, "absorption_of_a_small_sphere_in_water_um2_per_um3": {"400 to 700 nm": 11, "700 to 1350 nm": 3.2}, "mean_interband_ε2_from_800_to_2500_nm": 55}, "structure": {"cell": {"a": 5.388, "c": 26.555}, "sites": [["La", "3a", 0, 0, 0], ["La", "6c", 0, 0, 0.1395], ["Ir", "3b", 0, 0, 0.5], ["Ir", "6c", 0, 0, 0.3313], ["Ir", "18h", 0.164, 0.836, 0.4133]], "relaxed_in": "r²SCAN", "starting_structure": "a calculated one from the Materials Project"}, "ground_state": {"method": "r²SCAN", "program": "dft", "energy_above_hull_meV_per_atom": 4, "magnetic_order": "none"}, "notes_on_the_results": {"notes": ["The free electrons' plasma energy is 2.89 eV (2.8 across c and 3.0 along c). The mean ε₁ first rises through zero at 0.81 eV, but with an ε₂ of 58 that is too damped to count as a plasmon. The mean ε has no plasmon up to 24 eV.", "The mean ε₂ of the transitions between bands is already over 1 at 0.3 eV, the lowest energy that is looked at, so no onset is given.", "At 633 nm, depending on the polarisation, it reflects 64% across c and 68% along c, a contrast of 4 points.", "The absorption of a small sphere of it in water has no strong, clear peak between 0.5 and 5 eV, but rises to 55 μm² per μm³ by 5 eV. The sphere's plasmon needs ε₁ near −3.5 and a small ε₂.", "From 0.76 eV to 0.84 eV, ε₁ is negative for one polarisation and positive for another, and that is the widest of several such stretches. But to count as hyperbolic it has to be larger in size than ε₂ in both, and no such range is 0.05 eV wide. Within that stretch it comes nearest at 0.83 eV, where ε is 1.5 + 62i across c and −1.2 + 48i along c."]}, "run_times": {"this_property": ["r²SCAN single point with independent-particle optics (12 atoms, 256 k-points, 146 empty bands): 61 min on 4 vCPUs (AMD EPYC)."]}}